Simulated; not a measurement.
{"property": "capture of carriers at a defect's level", "host": "SiGe, ordered as zinc blende (the real alloy is random)", "formula": "SiGe", "space_group": "F-43m", "defect": "Au on a site of Si", "symbol": "Au_Si", "level": "(0/-1)", "series": ["Capture at the levels of Au_Si in SiGe, ordered as zinc blende (the real alloy is random)", "Capture at the (0/-1) level of Au_Si in SiGe, ordered as zinc blende (the real alloy is random), alone and with a neighbouring defect", "Capture at the (0/-1) level of defects on a site of Si in SiGe, ordered as zinc blende (the real alloy is random)", "Capture at the (0/-1) level of Au on a group-IV site, in several hosts"], "method": "Every value is calculated by DFT, and not measured, in our plane-wave PAW DFT code. Each is under its method's name: the screened hybrid HSE06; DD-r²SCAN, which is r²SCAN with a share of 1/ε∞ = 0.081 of unscreened exact exchange; the middle-range hybrid HISS; or plain r²SCAN, whose gap is too narrow. The cell has 216 sites, on r²SCAN's lattice, with a shifted 2×2×2 k-mesh and smooth cutoffs centred on 360 eV (HSE06 and HISS) and 420 eV (DD-r²SCAN and r²SCAN). The defect's runs and the band edges take large frozen cores for Ge. Each charge's start came from a search of many sites, shapes and spins in r²SCAN and HSE06. HSE06 relaxed those starts. To find two states that a downhill path joins, one charge's structure is then given the other charge and relaxed. Each method relaxed both states at those spins, and followed each along the line through the minima, with closed shells kept unpolarised. Lower electronic states were searched for at both minima's structures, and not at the other points. The points take a looser SCF tolerance than the default, which moved a test's energy by under 0.2 meV. Where the carrier leaves its orbital on the defect, the difference of the two curves is extended as a straight line. Levels have Kumagai and Oba's correction (Phys. Rev. B 89, 195205), and count from that method's own band edges. Cross-sections follow Alkauskas, Yan and Van de Walle (Phys. Rev. B 90, 075202), on each method's anharmonic curves. All take HSE06's electron–phonon coupling with the bands within 26 meV of the edge, uncorrected for the cell's charge, and a point charge's Sommerfeld factor at HSE06's harmonic mean mass. That analysis is by our own code. There is no spin–orbit coupling, dispersion term, vibrational entropy or narrowing of the gap by vibrations.", "lab_check": {"result": "This kind missed most of the marks that were set before it was compared with measurements. Only its levels passed. The figures are HSE06's, mostly for Si, Ge and GaN, and no gate oxide or silicon nitride was checked.", "levels": "Passed in HSE06 and DD-r²SCAN, and missed in the other two. 55 of 57 were found, and missed by 0.13 eV on average (10% of the gap), and by up to 0.67. DD-r²SCAN's missed by 0.13, HISS's by 0.18 and r²SCAN's by 0.28. Differences within a host missed by 0.14 eV, which is 90% of their mean size, though those over 0.2 eV had the right sign in 93% of pairs. The only three in oxides (Ga₂O₃ and ZnO) were all about 0.4 eV too shallow (34 to 71% of their depth). HSE06's gaps of GaN and AlN are 8% too narrow, and the other hybrids' 5 to 16% too wide. Oxides' gaps may be further off.", "relaxation_energies": "Missed. 20 were too large by 0.17 eV on average (53% of the measured mean), as an offset and not a factor, and the other hybrids' were larger still. In GaN about 0.07 eV of that comes from how the measured ones are defined. Changes within a host were good to 28%, and those over 0.1 eV had the right sign in 96% of pairs. Ten phonon energies were 37% too low, largely as they leave out the ions beyond the cell.", "light": "Missed. All 16 energies were too low, by 0.45 eV on average (17%; DD-r²SCAN's missed by 12% and HISS's by 11%) and by up to 1.3 in ZnO, though changes over 0.2 eV within a host all had the right sign. Ten widths in GaN were within 11% on average, but their order was unreliable.", "cross_sections": "Missed badly. 30 of 44 got a value. The 16 that release under three times their relaxation energy were off by a median factor of 10, and by up to 10⁵. The other 14 were off by a median factor of about 6,000, and by up to 10¹⁰ or more, nearly all too low, as were all 7 at attractive centres.", "barriers": "Missed. The cross-sections' own had a value for only 11, which missed by 0.02 eV on average, or as much as their size. Of the 16 classical barriers on the curves, 8 were under 0.1 eV, and the rest were 0.12 to 2.3 eV. So a high barrier or a small cross-section here doesn't show that the real capture is slow."}, "known_error": "A random sample, of 69 levels of 25 defects, was repeated in HSE06 in a cell about twice as large, at one k-point. In gaps over 2 eV the levels moved by 0.3% of the gap on average, the relaxation energies by 1.5% of their mean and the barriers by 5% of theirs. In narrower gaps those were 1.3%, 7% and 27%, the last mostly in a few cases. Cross-sections typically moved under twofold, but at worst by over 10⁵ (in Ge). By the later, fuller set of those repeats, about one in nine distances between the minima, and one in seven Huang–Rhys factors, moved by 10% or more. Searching 26 crossings in all coordinates changed their barriers by about 20% of their mean, and lowered 5 by over 0.1 eV. In a small cell, VASP's HSE06 repeated 172 sums of the two relaxation energies to 0.3% of their mean in the wider gaps, and to 0.5% in the narrower. In one more it ended in another electronic state, and was 55% higher. A barrier that rests on an extended curve is rough. Searching 47 defects again, with three times the random moves, found a state that was over 0.1 eV lower at 5 of their 154 stable charges (3%), all in oxides.", "definitions": "Q is the mass-weighted distance along the straight line from the higher charge's minimum (x = 0) to the lower's (x = 1). A charge's relaxation energy is its energy at the other's structure above its own minimum. Its phonon energy is from the cell's curvature along Q about that minimum, and its Huang–Rhys factor counts the phonons in its relaxation. A barrier on the curves is the least classical energy at which the two states meet, with the carrier at its band's edge. Tunnelling or a crossing off the line can make a real activation energy far lower, and a repulsive centre's field adds to it. Marcus's is (released − λ)²/4λ, for the mean relaxation energy λ, where the two are within twofold. A capture is inverted if it releases more than the final charge's relaxation energy. Light's energies are vertical ones, between the level and that band's edge. They're given where they lie in the gap and both charges keep the carrier on the defect, and don't show that it glows. A width is at half height, for a Gaussian. It takes one vibration along the line for all those in the cell, and so is narrower than they would give wherever soft and stiff ones both take part. A cross-section is for direct capture by many phonons alone, into one final structure, and is the coefficient over √(3kT/m), with the density-of-states mass. It leaves out capture through excited or hydrogen-like states, other vibrations, Auger capture and light, so a real one can be far larger. The carrier is taken to be in its band, though many oxides trap holes by themselves. A host's atom between the sites, with an empty site beside it, has sometimes just swung aside by about 1 Å, with its bonds whole. A small v is a vacancy.", "notes_with_values_in_HSE06_unless_they_name_another_method": ["Some of these results are doubtful; see the notes after them."], "band_gap_eV": {"HSE06": 1.09, "DD-r²SCAN": 1.1, "HISS": 1.35, "r²SCAN": 0.77}, "level_above_valence_band_eV": {"HSE06": 0.47, "DD-r²SCAN": 0.47, "HISS": 0.6, "r²SCAN": 0.36}, "distance_between_the_minima_u½Å": {"HSE06": 2.21, "DD-r²SCAN": 2.05, "HISS": 2.49, "r²SCAN": 1.75}, "longest_move_of_an_atom_Å": {"HSE06": 0.09, "DD-r²SCAN": 0.09, "HISS": 0.11, "r²SCAN": 0.07}, "states": [{"charge": 0, "net_spin_μB": 1, "structure_in_HSE06": "One Au lies on a 4-fold site of Si, with 4 Ge at 2.48 Å.", "relaxation_energy_eV": {"HSE06": 0.1, "DD-r²SCAN": 0.09, "HISS": 0.14, "r²SCAN": 0.05}, "phonon_energy_meV": {"HSE06": 14, "DD-r²SCAN": 14, "HISS": 14, "r²SCAN": 11}, "Huang_Rhys_factor": {"HSE06": 7.5, "DD-r²SCAN": 6.5, "HISS": 10.0, "r²SCAN": 4.4}}, {"charge": -1, "net_spin_μB": 0, "structure_in_HSE06": "One Au lies on a 4-fold site of Si, with 4 Ge at 2.46 Å.", "relaxation_energy_eV": {"HSE06": 0.12, "DD-r²SCAN": 0.1, "HISS": 0.13, "r²SCAN": 0.07}, "phonon_energy_meV": {"HSE06": 14, "DD-r²SCAN": 14, "HISS": 13, "r²SCAN": 14}, "Huang_Rhys_factor": {"HSE06": 8.2, "DD-r²SCAN": 7.2, "HISS": 9.9, "r²SCAN": 4.9}}], "electron_capture": {"reaction": "Au_Si(0) + e⁻ → Au_Si(-1)", "centre": "neutral", "energy_released_eV": {"HSE06": 0.62, "DD-r²SCAN": 0.62, "HISS": 0.75, "r²SCAN": 0.41}, "barrier_rests_on_an_extended_curve_in": "HISS and r²SCAN", "barrier_on_the_curves_eV": {"HSE06": "not found, as too few points count", "DD-r²SCAN": "not found, as too few points count", "HISS": 0.77, "r²SCAN": 0.21}, "Marcus's_barrier_eV": {"HSE06": 0.6, "DD-r²SCAN": 0.71, "HISS": 0.67, "r²SCAN": 0.52}, "emitted_light_eV": {"HSE06": 0.51, "DD-r²SCAN": 0.52, "HISS": 0.62, "r²SCAN": 0.34}, "its_width_at_0_K_eV": {"HSE06": 0.1, "DD-r²SCAN": 0.09, "HISS": 0.1, "r²SCAN": 0.08}, "absorbed_light_that_frees_the_carrier_eV": {"HSE06": 0.73, "DD-r²SCAN": 0.71, "HISS": 0.89, "r²SCAN": 0.46}, "doubts_on_the_cross_section": "The coupling is that of one of several orbitals of nearly the same energy, so the carrier's own may differ.", "direct_multiphonon_cross_section_at_300_K_cm²": {"HISS": "under 1e-24", "r²SCAN": 1.8e-18}, "in_HSE06": {"coupling_eV_per_u½Å": 0.003, "coupling_taken_at": "Au_Si(-1)", "Sommerfeld_factor_at_300_K": 1.0}}, "hole_capture": {"reaction": "Au_Si(-1) + h⁺ → Au_Si(0)", "centre": "attractive", "energy_released_eV": {"HSE06": 0.47, "DD-r²SCAN": 0.47, "HISS": 0.6, "r²SCAN": 0.36}, "barrier_rests_on_an_extended_curve_in": "HSE06, DD-r²SCAN and HISS", "barrier_on_the_curves_eV": {"HSE06": 0.43, "DD-r²SCAN": 0.62, "HISS": 0.35, "r²SCAN": "not found, as the level stops moving"}, "Marcus's_barrier_eV": {"HSE06": 0.29, "DD-r²SCAN": 0.37, "HISS": 0.39, "r²SCAN": 0.38}, "emitted_light_eV": {"HSE06": 0.36, "DD-r²SCAN": 0.38, "HISS": 0.46, "r²SCAN": 0.31}, "its_width_at_0_K_eV": {"HSE06": 0.08, "DD-r²SCAN": 0.07, "HISS": 0.11, "r²SCAN": 0.05}, "absorbed_light_that_frees_the_carrier_eV": {"HSE06": 0.58, "DD-r²SCAN": 0.58, "HISS": 0.73, "r²SCAN": 0.43}, "doubts_on_the_cross_section": "In HSE06 the capture releases over three times its relaxation energy, where one vibration gives far too little, and other routes usually take over. An attractive centre often captures much faster through its hydrogen-like states.", "direct_multiphonon_cross_section_at_300_K_cm²": {"HSE06": 1.4e-18, "DD-r²SCAN": 1.8e-20, "HISS": 6.3e-18}, "its_range_among_the_hybrids_in_decades": 2.5, "in_HSE06": {"coupling_eV_per_u½Å": 0.021, "coupling_taken_at": "Au_Si(0)", "Sommerfeld_factor_at_300_K": 5.4, "coefficient_at_300_K_cm³_per_s": 2.3e-11, "cross_section_cm²": {"150 K": 2.8e-21, "450 K": 3.3e-17}, "its_activation_energy_near_300_K_eV": 0.22}}, "agreement_between_methods": {"the_level_lies": {"in the gap's lower half": "HSE06, DD-r²SCAN, HISS and r²SCAN"}, "the_electron's_capture_is": {"inverted": "HSE06, DD-r²SCAN, HISS and r²SCAN"}, "the_hole's_capture_is": {"inverted": "HSE06, DD-r²SCAN, HISS and r²SCAN"}, "range_of_λ_among_the_hybrids_as_percent_of_its_mean": 36}, "atoms_in_HSE06": {"orbital_that_takes_the_carrier": "By Löwdin's projections at x = 0.5 and one k-point, which can make like atoms differ, it has 16% on Ge1 (mostly p), 12% on Ge2 (mostly p), 8% on Au1 (mostly d), 8% on Ge3 (mostly p) and 5% on Ge4 (mostly p), and 12% on the half of the atoms that is furthest from the defect.", "bonds_and_near_distances_that_change_most_Å_from_0_to_-1": ["Ge4–Au1 2.483 → 2.455", "Ge3–Au1 2.482 → 2.455", "Ge2–Au1 2.479 → 2.456", "Ge1–Au1 2.479 → 2.455", "Ge3–Si2 2.389 → 2.410", "Si1–Ge2 2.389 → 2.410"], "columns": "atom | place at x = 0, in Å from the defect's middle | move to x = 1, in Å | moments at x = 0 and 1, in μB", "nearest_atoms": ["Au1 | 0.00 0.00 0.00 | 0.00 0.01 0.00 | 0.17 0.00", "Ge1 | 1.43 -1.32 1.53 | 0.05 0.06 -0.05 | 0.08 0.00", "Ge2 | -1.43 -1.32 -1.53 | -0.06 0.06 0.05 | 0.08 0.00", "Ge3 | -1.43 1.34 1.53 | -0.06 -0.06 -0.04 | 0.09 0.00", "Ge4 | 1.43 1.33 -1.53 | 0.06 -0.06 0.04 | 0.08 0.00", "Si1 | 0.00 -2.75 -2.81 | -0.03 0.05 0.05 | 0.00 0.00", "Si2 | 0.00 2.76 2.81 | -0.03 -0.05 -0.05 | 0.00 0.00"]}, "curves_in_HSE06": {"columns": "x | Q in u½Å | the cell's energy in eV above its own minimum, of Au_Si(0) | of Au_Si(-1). Brackets mark a point that the curve leaves out, as one charge's electrons are changing their state there or before it, and a dash one that wasn't obtained.", "points": ["-5.27 | -11.62 | (2.601) | –", "-4.32 | -9.54 | (1.613) | –", "-1.12 | -2.47 | (0.097) | (0.411)", "0.00 | 0.00 | 0.000 | 0.116", "0.25 | 0.55 | 0.007 | 0.065", "0.50 | 1.10 | 0.027 | 0.029", "0.75 | 1.65 | 0.060 | 0.007", "1.00 | 2.21 | 0.104 | 0.000", "2.10 | 4.62 | (0.264) | 0.140", "3.27 | 7.21 | – | 0.599", "4.47 | 9.86 | – | 1.397", "5.74 | 12.66 | – | 2.596"]}, "host_crystal": {"primitive_cell_Å": ["2.7734 -2.7734 0.0000", "-2.7734 0.0000 -2.7734", "2.7734 2.7734 0.0000"], "supercell_matrix": [[3, 6, 3], [3, 0, 3], [3, 0, -3]], "nearest_image_Å": 16.6, "means_over_directions_in_HSE06": {"optical_permittivity": 12.37, "static_permittivity": 12.4}, "masses_of_one_band_and_valley_in_HSE06": {"electron": {"density_of_states": 0.33, "harmonic_mean": 0.26}, "hole": {"density_of_states": 0.46, "harmonic_mean": 0.16}}}, "notes_on_the_results": {"notes_with_values_in_HSE06_unless_they_name_another_method": ["The search's lowest Au_Si(0) in HSE06 had three unpaired electrons. A distorted one with a single unpaired electron was chosen by hand instead, as the likelier real state.", "In the search for starts Au_Si(-1) had another spin within 0.1 eV, so its spin is undecided.", "At the other charge's structure Au_Si(-1) has a lower electronic state than the one whose values are given: by 0.05 eV in HISS (net spin 0 μB).", "In r²SCAN the level stops moving along the line before it reaches the valence band. An excited state, which an extended curve may follow, or other motions could still take it there, so this doesn't show that holes are captured slowly."]}, "run_times": ["HSE06 relaxation and search for lower electronic states in our DFT code, 3 runs (216 atoms): 35 to 84 s each on one H100.", "HSE06 in our DFT code: both charges' relaxations, the points of both curves, and the searches for lower electronic states (216 atoms): 573 s on one H100.", "HSE06 relaxation of the perfect supercell, and band edges in the primitive cell, in our DFT code (216 atoms): 20 s on one H200.", "HSE06 electron–phonon couplings with the band edges in our DFT code (216 atoms): 329 s on one H100.", "DD-r²SCAN in our DFT code: both charges' relaxations, the points of both curves, and the searches for lower electronic states (216 atoms): 616 s on one H100.", "DD-r²SCAN relaxation of the perfect supercell, and band edges in the primitive cell, in our DFT code (216 atoms): 20 s on one H100.", "HISS in our DFT code: both charges' relaxations, the points of both curves, and the searches for lower electronic states (216 atoms): 605 s on one H100.", "HISS relaxation of the perfect supercell, and band edges in the primitive cell, in our DFT code (216 atoms): 24 s on one H200.", "r²SCAN in our DFT code: both charges' relaxations, the points of both curves, and the searches for lower electronic states (216 atoms): 7,722 s on 32 vCPUs (Intel Xeon).", "r²SCAN relaxation of the perfect supercell, and band edges in the primitive cell, in our DFT code (216 atoms): 84 s on 32 vCPUs (Intel Xeon)."]}